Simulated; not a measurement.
{"formula": "Fe2TiSn", "space_group": "Fm-3m", "property": "vacancy", "of": {"defect": "Fe vacancy", "charge": 0}, "method": {"name": "r²SCAN supercell, relaxed in a fixed cell", "program": "dft", "known_error": "In 25 pure metals the vacancy's energy was 0.3 eV from the measured one on average and up to 1.1 eV off; no alloy or metallic compound was checked, and of magnetic compounds only two oxides, whose O vacancies were 0.3 and 0.9 eV too high."}, "notes": ["It is in an antiferromagnetic supercell of 64 atoms that repeats every 10.6 Å.", "The values leave out spin–orbit coupling.", "The remaining notes are on the crystal's structure and ground state.", "r²SCAN puts the magnetic metals Cr, Fe and Co too low in energy beside many of their compounds, so one that has been made can seem unstable, most of all where that element is among its competing phases.", "r²SCAN can give a metal moments that are too large, or that the real one lacks, and can choose the wrong order."], "caution": "Some of these results are doubtful; see the notes after them.", "values": {"formation_energy_with_its_atom_put_in_its_element_eV": 0.16, "the_same_with_no_atom_moved_eV": 0.3, "element_as": "ferromagnetic bcc Fe (space group Im-3m)", "change_of_net_moment_muB": 2.3}, "structure": {"cell": {"a": 6.133}, "sites": [["Fe", "8c", 0.25, 0.25, 0.25], ["Ti", "4a", 0, 0, 0], ["Sn", "4b", 0.5, 0.5, 0.5]], "relaxed_in": "r²SCAN", "starting_structure": "a measured one from the Crystallography Open Database"}, "ground_state": {"method": "r²SCAN", "program": "dft", "energy_above_hull_meV_per_atom": 69, "magnetic_order": "antiferromagnetic"}, "notes_on_the_results": {"notes": ["Relaxing moves the nearest atoms: 4 Ti by under 0.01 Å; 4 Sn by 0.09 Å inwards; 6 Fe by 0.03 Å outwards.", "A learned potential (PET-OMat) gave DFT its first guess, and found no other low minimum by pushing the atoms around this vacancy.", "The crystal lies above a mixture that has elemental Fe, so Fe's chemical potential in it may be above the element's, which would raise the energy by as much.", "The remaining notes are on the crystal's structure and ground state.", "In its magnetic order, a distortion strains the crystal by up to 1.1%, which is averaged out in the structure that is given."]}, "run_times": {"this_property": ["The learned potential PET-OMat, relaxations of a supercell with a vacancy (63 atoms, 1 defect position): 23 s on 16 vCPUs (Intel Xeon).", "r²SCAN relaxation in a fixed cell, 2 runs (3×3×3 k-mesh, spin-polarised, 4 steps): 2.1 min (63 atoms) and 3.0 min (64 atoms) on 16 vCPUs (Intel Xeon).", "r²SCAN single point, 3 runs (spin-polarised): from 30 s (8 atoms, 1,536 k-points) to 6.8 min (63 atoms, 192 k-points) on 16 vCPUs (Intel Xeon), summing to 9.3 min.", "r²SCAN single point (8 atoms, 216 k-points, spin-polarised): 20 s on 4 vCPUs (Intel Xeon).", "Together these used 4.0 vCPU-hours.", "Its runs, timed or not, include those on the perfect crystal, but not any shared ones behind its element's energy."]}}